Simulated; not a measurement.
{"formula": "La2Pt3CuSn4", "space_group": "P-4m2", "property": "electric field gradients and quadrupole couplings", "method": {"name": "r²SCAN", "program": "dft", "known_error": "These runs use's own PAW data, which differ from the ground state's."}, "notes": ["The gradients are for atoms at rest. Vzz is the tensor's principal value of largest size. A coupling is the size of eQVzz/h, for the isotope's tabulated quadrupole moment Q (Stone, IAEA, INDC(NDS)-0833, 2021). A site's number counts its element's sites in the structure's order.", "Spin–orbit coupling is left out, which can move the gradients at and beside Pt and Sn. In our tests it moved some heavy elements' by next to nothing, and Bi's in Bi₂Se₃ by over half."], "caution": "Some of these results are doubtful; see the notes after them.", "structure": {"cell": {"a": 4.568, "c": 10.767}, "sites": [["La", "2g", 0, 0.5, 0.2406], ["Pt", "1a", 0, 0, 0], ["Pt", "2g", 0, 0.5, 0.6298], ["Cu", "1b", 0.5, 0.5, 0], ["Sn", "1c", 0.5, 0.5, 0.5], ["Sn", "1d", 0, 0, 0.5], ["Sn", "2g", 0, 0.5, 0.874]], "relaxed_in": "r²SCAN", "starting_structure": "a calculated one from the Alexandria database"}, "values": {"sites": {"La": {"Vzz_1e21_V_per_m2": 5.04, "asymmetry": 0.42, "isotope": "139La", "quadrupole_coupling_size_MHz": 25.1, "highest_NQR_line_MHz": 5.29}, "Pt1": {"Vzz_1e21_V_per_m2": -5.3, "asymmetry": 0.0, "Vzz_axis": "along c"}, "Pt2": {"Vzz_1e21_V_per_m2": 2.34, "asymmetry": 0.97, "Vzz_axis": "at right angles to c"}, "Cu": {"Vzz_1e21_V_per_m2": -0.94, "asymmetry": 0.0, "isotope": "63Cu", "quadrupole_coupling_size_MHz": 4.98, "highest_NQR_line_MHz": 2.49}, "Sn1": {"Vzz_1e21_V_per_m2": -10.4, "asymmetry": 0.0}, "Sn2": {"Vzz_1e21_V_per_m2": -9.66, "asymmetry": 0.0}, "Sn3": {"Vzz_1e21_V_per_m2": -2.91, "asymmetry": 0.03}}}, "ground_state": {"method": "r²SCAN", "program": "dft", "energy_above_hull_meV_per_atom": 13, "magnetic_order": "none"}, "notes_on_the_results": {"notes": ["By Löwdin's projections in the DFT code, Pt1's d orbitals hold 9.11 electrons, and dxy + dx²−y² − (dxz + dyz)/2 − dz² is +0.03, with z along the axis of Vzz; Pt2's d orbitals hold 9.06 electrons, and dxy + dx²−y² − (dxz + dyz)/2 − dz² is +0.03, with z along the axis of Vzz. These counts move charge from anions to cations, so they compare only between sites with like neighbours, and to about 0.03 electron. A positive imbalance makes Vzz more positive, but uneven p orbitals, which aren't counted, often outweigh it.", "The gradient at Pt1 and Pt2 is what is left of large parts that cancel.", "At La, Cu, Sn1, Sn2 and Sn3, a coarser mesh of k-points may change the gradient by up to a quarter, or by 0.04 × 10²¹ V/m² where it is small.", "We haven't compared a gradient at Pt1 and Pt2 with measurement, so the known error doesn't cover it.", "Where the asymmetry is near 1, Vzz's sign and axis say little."]}, "run_times": {"this_property": ["r²SCAN single point with electric field gradients (10 atoms, 1,690 k-points): 3.2 min on 4 vCPUs (Intel Xeon).", "r²SCAN single point with electric field gradients on a coarser k-mesh as a check (10 atoms, 784 k-points): 1.9 min on 4 vCPUs (Intel Xeon).", "r²SCAN single point (10 atoms, 384 k-points): 53 s on 4 vCPUs (AMD EPYC).", "Together these used 24 vCPU-minutes."]}}